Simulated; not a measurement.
{"formula": "YFe2B6", "space_group": "Immm", "property": "altermagnetism and spin splitting", "method": {"name": "r²SCAN", "program": "dft", "known_error": "Its classing of a given order agreed with a second analysis for all 137 antiferromagnets in our tests, so it is as sure as the calculated order and structure."}, "notes": ["The remaining notes are on the crystal's structure and ground state.", "r²SCAN puts the magnetic metals Cr, Fe and Co too low in energy beside many of their compounds, so one that has been made can seem unstable, most of all where that element is among its competing phases.", "r²SCAN can give a metal moments that are too large, or that the real one lacks, and can choose the wrong order."], "caution": "The crystal's structure or ground state is in some doubt; see the notes after the results.", "values": {"is_altermagnet": false, "largest_spin_moment_within_a_sphere_μB": 1.52}, "structure": {"cell": {"a": 3.089, "b": 6.306, "c": 8.222}, "sites": [["Y", "2a", 0, 0, 0], ["Fe", "4j", 0.5, 0, 0.3429], ["B", "4h", 0, 0.1441, 0.5], ["B", "8l", 0, 0.2383, 0.3051]], "relaxed_in": "r²SCAN", "starting_structure": "a calculated one from the Alexandria database"}, "ground_state": {"method": "r²SCAN", "program": "dft", "energy_above_hull_meV_per_atom": 34, "magnetic_order": "antiferromagnetic"}, "notes_on_the_results": {"notes": ["In the calculated order, spins are parallel out to 3.09 Å, and opposed in half of the Fe–Fe pairs at 3.83 Å and in none at 4.03 Å. The real crystal's pattern can be another.", "It isn't an altermagnet, since a translation takes one spin's atoms to the other's, which makes the two spins' bands the same at every k-point. None of the orders that were searched is one.", "The remaining notes are on the crystal's structure and ground state.", "In its magnetic order, a distortion shifts atoms by up to 0.01 Å, which is averaged out in the structure that is given."]}}